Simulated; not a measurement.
{"formula": "Ca5Pt2", "space_group": "C2/c", "property": "surface energy and work function", "of": {"face": "(0 0 1)", "terminations": ["Ca, with Ca at 0.55 Å and CaPt at 1.26 Å beneath it as cut", "Ca, with CaPt at 0.71 Å beneath it as cut"]}, "method": {"name": "r²SCAN on a slab", "program": "dft", "known_error": "In our r²SCAN tests, work functions were 0.2 eV too low on average and up to 0.7 (37 faces of 16 crystals), and five elements' mean surface energies within 21% of measurement; compounds' are untested."}, "notes": ["The surface stress is rough: in our test on one face of a metal, it went from 0.8 to 1.9 N/m with the mesh and the thickness.", "The cut breaks 11.1 Ca–Ca (3.47 to 3.75 Å) and 11.1 Ca–Pt (2.87 to 3.06 Å) bonds per nm², for the two new faces together.", "The slab's two sides differ, so its energy and stress are their means, and any pair of numbers is in the order of the terminations.", "The slab is bare and stoichiometric. A learned potential (PET-OMat) chose its cut and starting positions, from which r²SCAN relaxed it, with its middle held. A reconstruction may have been missed, and no other thickness was tried.", "The values leave out spin–orbit coupling."], "caution": "Some of these results are doubtful; see the notes after them.", "structure": {"cell": {"a": 16.141, "b": 6.672, "c": 7.614, "beta": 97.49}, "sites": [["Ca", "4e", 0, 0.0713, 0.25], ["Ca", "8f", 0.0891, 0.3935, 0.9173], ["Ca", "8f", 0.2169, 0.078, 0.3223], ["Pt", "8f", 0.111, 0.2142, 0.5838]], "relaxed_in": "r²SCAN", "starting_structure": "a calculated one from the Materials Project", "slab": {"atoms": 56, "thickness_A": 15.1, "surface_cell": {"a": 8.73, "b": 12.86, "gamma": 73.6}}}, "values": {"mean_surface_energy_J_per_m2": 0.76, "work_function_eV": [2.77, 2.79], "mean_tensile_surface_stress_averaged_over_directions_N_per_m": 0.9, "outer_atoms_move_out_from_slab_middle_A": [{"Ca": -0.2}, {"Ca": {"least": -0.55, "greatest": 0.01}}]}, "ground_state": {"method": "r²SCAN", "program": "dft", "energy_above_hull_meV_per_atom": 0, "magnetic_order": "none"}, "notes_on_the_results": {"notes": ["Relaxing forms new Pt–Pt bonds of 2.81 Å, and doubles the face's cell.", "It moves Pt atoms by up to 2.6 Å, so the values are of a face that has rearranged, and may no longer end as it was cut.", "Another cut of this face gives 0.79 J/m², as the mean of its two sides.", "Another cut of this face gives 0.81 J/m²."]}, "run_times": {"this_property": ["The learned potential PET-OMat, first guess at the structure, which DFT may not use (14 atoms): 13 s on 4 vCPUs (AMD EPYC).", "The learned potential PET-OMat, screening and relaxations of candidate slabs, 3 runs (at most 112 atoms): from 46 s (1 face) to 4.5 min (15 faces) on 16 vCPUs, summing to 6.7 min.", "r²SCAN relaxation in a fixed cell, 5 runs (cell with vacuum): from 36 s (28 atoms, 30 k-points, 3 steps) to 5.0 min (56 atoms, 15 k-points, 5 steps) on 16 vCPUs (AMD EPYC), summing to 14 min.", "r²SCAN single point, 9 runs: from 43 s (14 atoms, 648 k-points) to 5.7 min (56 atoms, 35 k-points, cell with vacuum) on 16 vCPUs (AMD EPYC), summing to 23 min.", "Together these used 12 vCPU-hours.", "These runs were for 5 cuts of its faces together."]}}